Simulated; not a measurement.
{"formula": "CrPt3", "space_group": "Pm-3m", "property": "dilute substitutional solute", "of": {"solute": "Cu"}, "method": {"name": "r²SCAN supercell, relaxed in a fixed cell and corrected for its strain", "program": "dft", "known_error": "In pure non-magnetic metals, plain r²SCAN missed 22 measured heats of solution by 0.13 eV on average and up to 0.5, 32 changes of volume by 0.6 Å³ and up to 3.8, with transition metals' the worst, and 18 bindings with a vacancy by 0.07 eV and up to 0.2, and all three heats at saturation were 0.3 to 0.7 eV too high; no compound was checked; no magnet was checked in this functional."}, "notes": ["One atom of Cu took the place of one of Cr or Pt in an antiferromagnetic supercell of 80 atoms that repeats every 8.7 Å, and the atoms were relaxed in the fixed cell. Each of four unlike sites was calculated.", "The values leave out spin–orbit coupling.", "The remaining notes are on the crystal's structure and ground state.", "A non-collinear magnetic order, of which none was calculated, may be lower.", "r²SCAN can give a metal moments that are too large, or that the real one lacks, and can choose the wrong order."], "caution": "The crystal's structure or ground state is in some doubt; see the notes after the results.", "values": {"replaces": "Cr", "heat_of_solution_from_its_element_eV": -0.41, "chemical_potential_of_the_replaced_atom_for_that_heat_from_its_element_eV": -1.19, "heat_of_solution_at_saturation_eV": 0.05, "change_of_volume_Å3_per_solute_atom": -1.9}, "structure": {"cell": {"a": 3.9}, "sites": [["Cr", "1a", 0, 0, 0], ["Pt", "3c", 0, 0.5, 0.5]], "relaxed_in": "r²SCAN", "starting_structure": "a measured one from the Crystallography Open Database"}, "ground_state": {"method": "r²SCAN", "program": "dft", "energy_above_hull_meV_per_atom": 0, "magnetic_order": "antiferromagnetic", "kind_of_order_is_decided_in_this_method": false}, "notes_on_the_results": {"notes": ["Its heat of solution on Cr is −0.41 eV, counted from fcc Cu (space group Fm-3m), so dissolving it gives off heat. That is for the growth of the host that favours the solute most, with a chemical potential, counted from the element at 0 K, of −1.19 eV for Cr, in equilibrium with solid CrPt₅ from Alexandria. The heat would be −0.01 eV on Pt, 0.09 eV on Pt and 0.11 eV on Pt, in the growth that favours each. So those differences needn't be site preferences. The Cu prefers the site of Cr to that of Pt by 0.46 eV where the host is grown poorest in Cr, and the site of Cr to that of Pt by 0.25 eV where it is poorest in Pt. At saturation the heat on Cr is 0.05 eV, with chemical potentials, counted from the elements at 0 K, of −0.30 eV for Cu and −1.04 eV for Cr, in equilibrium with solid CrPt₆Cu from Alexandria. That heat depends on how stable solid CrPt₆Cu really is, for which only a predicted structure was used. The higher the heat at saturation, the less dissolves.", "With the Cu on Cr, relaxing moves the nearest atoms: 12 Pt by under 0.01 Å. The Cu ends 0.05 Å off the site, and as nearest neighbours has 12 Pt at 2.76 Å. By the cell's stress and the host's bulk modulus, each atom of Cu would shrink the crystal by 1.9 Å³, or 13% of a mean atom's volume. The Cu itself has next to no moment. The cell has a net moment of 3.56 μB.", "On Pt the Cu would change the volume by −3.0 Å³, and has 8 Pt at 2.69 to 2.72 Å and 4 Cr at 2.74 Å. On Pt it would change the volume by −2.8 Å³, and has 8 Pt at 2.71 Å and 4 Cr at 2.78 Å. On Pt it would change the volume by −2.8 Å³, and has 8 Pt at 2.72 Å and 4 Cr at 2.75 Å.", "No site between the atoms was calculated. Each cell was relaxed again after the Cu had been pushed 0.3 Å off its place, so that no symmetry could hold it. That gained no more than 0.02 eV. A lower form may still have been missed. Zero-point motion and the entropy of vibrations are left out.", "The remaining notes are on the crystal's structure and ground state.", "Learned potentials relaxed some other structures of this formula and put them higher, and DFT didn't calculate them, so one may still be lower.", "The magnetic order is undecided, since the lowest states are too close to rank with confidence.", "In its magnetic order, a distortion strains the crystal by up to 0.5% and shifts atoms by up to 0.04 Å, which is averaged out in the structure that is given."]}, "run_times": {"this_property": ["Choice of a supercell: 1 s on 16 vCPUs (AMD EPYC).", "r²SCAN single point (16 atoms, 700 k-points, spin-polarised): 3.1 min on 16 vCPUs (AMD EPYC).", "r²SCAN single point, 11 runs (spin-polarised): from 2.3 min (80 atoms, 18 k-points) to 10 min (80 atoms, 140 k-points) on 16 vCPUs (AMD EPYC), summing to 47 min.", "r²SCAN single point, 3 runs (80 atoms, 140 k-points, spin-polarised): 14 to 22 min each on 32 vCPUs (Intel Xeon), summing to 54 min.", "r²SCAN relaxation in a fixed cell, 12 runs (80 atoms, 18 k-points, spin-polarised): from 2.9 min (4 steps) to 10 min (6 steps) on 16 vCPUs (AMD EPYC), summing to 64 min.", "Together these used 59 vCPU-hours.", "Its runs, timed or not, include those on the perfect crystal, but not any shared ones behind its elements' energies and its competing phases."]}}